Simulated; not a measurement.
{"what": "Modifying a surface, as before an etch: added H, on a rearranged form of bare C54-TiSi₂(001)", "coverage": "6 H atoms in the cell, which is 3.8 per nm², or 3/4 for each (1×1) cell of the unreconstructed face", "series": "The coverage changes, through 1, 6, 8, 12, 18, 24 and 36 in the cell.", "method": "Plane-wave PAW DFT in our DFT code, with a smooth cutoff centred on 570 eV, a Γ-centred 3×3 mesh, a dipole correction, and Gaussian smearing of 0.2 eV, extrapolated to zero. Slabs and gases were relaxed in r²SCAN+rVV10. RPBE and rev-vdW-DF2 are single points on the r²SCAN+rVV10 structures and lattice, and of those only rev-vdW-DF2 has dispersion. The cell keeps the untreated lattice, so a modified layer can be strained. Energies have no zero-point, thermal or spin–orbit terms, and none is a barrier. Each slab's energy had a search for lower electronic states, spin-polarised ones included. Each gas is the lowest of a few shapes, in each functional's own lowest spin, which needn't be the measured ground state.", "starting_surface": "Ti₃₂Si₆₄, over 156.7 Å². The slab was cut from the bulk crystal, with 4 atomic layers. The lowest 2 are held at the bulk's places. This four-layer slab takes a slight (2×1) distortion, which is calculated and not a measured one. All that, and any count in its name, describes the surface as it was first made. A further search with nothing added, on learned potentials and then in DFT, found a rearranged form, which is the start here. Its energy against the first, in eV a cell, is -1.05 in r²SCAN+rVV10, -0.67 in RPBE and -0.69 in rev-vdW-DF2. Back bonds broken: 12 Si–Ti and 5 Si–Si. New ones: 1 Ti–Ti, 6 Si–Si and 7 Si–Ti. Atoms other than H, N, O, S and halogens that lie over 1.2 Å from the first places that they best match: 5 Si (up to 3.8 Å; 1 lifted, by up to 1.5) and 2 Ti (up to 3.9 Å). Its top, from which heights count, lies 1.5 Å above the first form's. A real surface needn't have this form.", "search": "Basin hopping with short anneals, on the learned potentials PET-MAD-XS and PET-MAD-S (1.6), which have no spin, tried 5,815 structures, with the added atoms on the surface, in its bonds and beneath it. The lowest from a search that began on the surface as it was first made was a start and a candidate too. The lowest structures with other added elements were also tried here, first on a learned potential. The surface's own atoms could move, but none was added or lost. A structure didn't count if a molecule had come off (but for a hydride that hydrogen bonds hold), if two like added atoms had bonded, if one lay among the held atoms, or if it stood over 6 Å above the starting top. DFT calculated 18 of them and relaxed 6, with PET-MAD-S choosing the optimiser's steps. DFT ranked them without spin, apart from the few that had a search for lower states. The lowest in this cell needn't be the real surface's form, nor one that it can reach.", "known_errors": "This surface's values haven't been checked against measurements. On elemental metals, r²SCAN+rVV10 overbound 14 measured adatoms by a mean 12% of their bonds (0.41 eV), and RPBE erred by 5%. Against nine measured enthalpies of reactions among main-group gases, the bare electronic energies were off by a mean 2% (0.16 eV) in r²SCAN+rVV10, 8% in RPBE, 5% in rev-vdW-DF2 and 2% in HSE06. Against four of tungsten's fluorides, which also lack spin–orbit coupling, r²SCAN+rVV10 overbound by a mean 7% (0.9 eV). Removal energies haven't been checked against measurements, and aren't etch rates. They can jump by several eV between coverages, with how well the hole heals. Of about 1,600 whose remaining atoms another calculation also reached, a fifth were over 10% lower with the rest in its lowest known form. RPBE's removal energies can be far below the others'. In one test each on Si, TiN and HfO₂, relaxing the slabs in RPBE at its own volume raised them by 1, 5 and 19% (up to 0.65 eV), which closed under a fifth of that difference. A second search, twice as hard and from another seed, ended over 0.05 eV a cell above or below the first in 3 of 78 plain overlayers, and in 33 of 76 rebuilt layers. Those 33 differed by a median 3% of the mean reaction energy (0.04 eV), and four by over 10%. On the same structures and one k-point, VASP differed from our DFT code by a mean 0.7% in both 173 reaction energies (0.01 eV) and 100 removal energies (0.03 eV).", "lowest_structure_in_r²SCAN+rVV10": "The added atoms lie on the surface, and break none of its back bonds.", "reaction_energies_eV (negative is downhill)": [{"reaction": "1/2 H₂(g) → H(surface)", "mean_from_the_starting_surface": {"r²SCAN+rVV10": -0.22, "RPBE": -0.01, "rev-vdW-DF2": -0.14}, "methods_on_its_sign": "too near zero to tell", "mean_from_1_to_6_in_the_cell": {"r²SCAN+rVV10": -0.19, "RPBE": 0.02, "rev-vdW-DF2": -0.12}}, {"reaction": "H(g) → H(surface)", "mean_from_the_starting_surface": {"r²SCAN+rVV10": -2.55, "RPBE": -2.3, "rev-vdW-DF2": -2.57}, "methods_on_its_sign": "they agree"}], "taking_off_an_atom": {"about": "The energy to take one atom of the surface into the gas, alone or with ligands from within 5 Å. PET-MAD-S ranked up to 12 unlike atoms that have enough within that reach, mostly with only their own and the nearest others, and DFT relaxed what the easiest of those left behind. That had no further search, so each value is an upper bound on its reaction's energy in this cell. A lone atom was taken from a modified site. Bonds and moves are net changes, since a like atom can drop into the hole. Only these products were tried.", "from_this_surface": [{"leaves_as": "Ti(g)", "its_unpaired_electrons_in_r²SCAN+rVV10": 4, "energy_eV": {"r²SCAN+rVV10": 6.36, "RPBE": 6.1, "rev-vdW-DF2": 6.76}, "methods_on_the_sign": "they agree", "bonds_cut": {"Ti–Ti": 1, "Si–Ti": 6, "Ti–H": 2}, "net_bonds_gained_by_the_rest": {"Si–H": 1}, "atoms_tried": 6, "largest_move_of_the_rest_Å": 1.14}, {"leaves_as": "SiH₄(g)", "its_unpaired_electrons_in_r²SCAN+rVV10": 0, "energy_eV": {"r²SCAN+rVV10": 1.26, "RPBE": 0.2, "rev-vdW-DF2": 1.0}, "methods_on_the_sign": "they agree", "bonds_cut": {"Si–Ti": 2, "Si–Si": 2, "Ti–H": 5, "Si–H": 1}, "its_ligands": "It had 1 of its 4 ligands, and took 3 from other atoms.", "atoms_tried": 3, "largest_move_of_the_rest_Å": 0.34}], "from_the_starting_surface": [{"leaves_as": "Ti(g)", "its_unpaired_electrons_in_r²SCAN+rVV10": 4, "energy_eV": {"r²SCAN+rVV10": 6.74, "RPBE": 6.46, "rev-vdW-DF2": 7.1}, "methods_on_the_sign": "they agree", "bonds_cut": {"Ti–Ti": 1, "Si–Ti": 6}, "atoms_tried": 8, "largest_move_of_the_rest_Å": 0.59}]}, "the_modified_layer": {"about": "All in r²SCAN+rVV10, as means over each group. For the surface's own atoms, two numbers are the values before and after the modification. Bonds are judged by distance. A back bond joins two of the starting surface's atoms, other than H and terminal groups, and counts as broken once it's 25% longer or another atom has gone into it. ICOHP (more negative for a stronger covalent bond, and not a bond energy) and the bond order ICOBI come from our DFT code's own, still provisional projection, and compare only between bonds of the same elements. Bader's charges are left out where their basins are in doubt. Löwdin's depend on the projection, and show only trends.", "added_atoms": [{"atoms": "3 H, bonded to 1 Si and 1 Ti", "height_over_those_Å": 1.07, "Bader_charge_e": -0.68, "Löwdin_charge_e": -0.11, "H–Ti": {"length_Å": 1.966, "range_Å": [1.89, 2.09], "ICOHP_eV": -1.26, "ICOBI": 0.21}, "H–Si": {"length_Å": 1.605, "range_Å": [1.57, 1.65], "ICOHP_eV": -4.49, "ICOBI": 0.59}}, {"atoms": "2 H, bonded to 2 Ti", "height_over_those_Å": 0.92, "Bader_charge_e": -0.6, "Löwdin_charge_e": -0.2, "H–Ti": {"length_Å": 1.925, "ICOHP_eV": -1.57, "ICOBI": 0.27}}, {"atoms": "1 H, bonded to 1 Si", "height_over_those_Å": 1.37, "Bader_charge_e": -0.65, "Löwdin_charge_e": -0.02, "H–Si": {"length_Å": 1.494, "ICOHP_eV": -6.12, "ICOBI": 0.91}}], "lowest_and_highest_added_atom_over_the_starting_top_Å": [-0.74, 1.2], "mean_distance_to_the_nearest_like_added_atom_Å": {"H": 3.19}, "the_surface's_atoms": [{"atoms": "4 Si, bonded to 1 H of the added atoms", "rise_Å": -0.09, "Bader_charge_e": [-0.61, 0.12], "change_of_Löwdin_charge_e": 0.2, "back_bonds_an_atom": {"before": 5.8, "kept": 5.8}, "kept_back_bonds": {"to": "Si, Ti", "length_Å": [2.567, 2.577], "ICOHP_eV": [-2.79, -2.63], "ICOBI": [0.494, 0.428]}}, {"atoms": "5 Ti, bonded to 1 H of the added atoms", "rise_Å": -0.01, "Bader_charge_e": [1.24, 1.26], "change_of_Löwdin_charge_e": -0.02, "back_bonds_an_atom": {"before": 6.6, "kept": 6.6, "new": {"Si": 0.2}}, "kept_back_bonds": {"to": "Si, Ti", "length_Å": [2.618, 2.629], "ICOHP_eV": [-1.97, -1.85], "ICOBI": [0.424, 0.388]}}, {"atoms": "1 Ti, bonded to 2 H of the added atoms", "rise_Å": 0.06, "Bader_charge_e": [1.2, 1.28], "change_of_Löwdin_charge_e": 0.01, "back_bonds_an_atom": {"before": 7.0, "kept": 7.0}, "kept_back_bonds": {"to": "Si, Ti", "length_Å": [2.652, 2.703], "ICOHP_eV": [-1.85, -1.59], "ICOBI": [0.421, 0.354]}}], "broken_back_bonds_in_the_cell": 0}, "levels_eV": {"work_function_before_and_after": {"r²SCAN+rVV10": [4.5, 4.27], "RPBE": [4.3, 4.11], "rev-vdW-DF2": [4.58, 4.4]}, "its_change": {"r²SCAN+rVV10": -0.23, "RPBE": -0.19, "rev-vdW-DF2": -0.18}}, "other_structures": {"others_that_r²SCAN+rVV10_relaxed_to_within_0.01_to_0.2_eV_a_cell": 2, "some_with_other_sites_or_bonds (which needn't be the next lowest)": [{"r²SCAN+rVV10_energy_above_this_one_eV_a_cell": 0.19, "added_atoms": "2 H bonded to 1 Si; 2 H bonded to 1 Si and 1 Ti; 2 H bonded to 2 Ti. Broken bonds of the surface's own: 1. New ones: 2."}]}, "structure": {"about": "Relaxed in r²SCAN+rVV10, in Cartesian Å, and without its 48 deepest atoms.", "cell": [[12.547, 0.0, 0.0], [-1.763, 12.492, 0.0], [0.0, 0.0, 26.0]], "added": ["H 4.50 9.98 11.18", "H 2.46 7.92 9.66", "H 3.73 0.76 9.36", "H 5.34 2.35 9.34", "H 8.37 0.80 9.32", "H 11.18 4.52 9.23"], "others": ["Si 4.16 10.47 9.81", "Si -0.18 11.48 9.28", "Si 7.52 4.10 9.24", "Si 7.77 10.04 9.13", "Si 2.99 8.97 8.50", "Ti 2.20 11.60 8.46", "Ti 10.25 10.11 8.44", "Si 8.60 7.95 8.44", "Ti 6.93 1.71 8.44", "Si 6.77 6.16 8.43", "Si 11.23 7.57 8.40", "Ti 5.01 3.98 8.40", "Ti 5.75 8.57 8.40", "Si 2.29 4.62 8.38", "Ti 9.55 5.50 8.36", "Ti 1.37 7.04 8.35", "Ti 8.07 12.47 8.35", "Si 4.14 6.40 8.35", "Si 0.41 9.47 8.34", "Si -0.21 5.03 8.32", "Si 5.74 11.26 8.27", "Si 12.39 0.15 8.17", "Si 9.28 2.87 8.15", "Si 4.33 1.55 8.11", "Si 0.10 3.54 6.41", "Ti 7.27 4.62 6.39", "Ti -0.10 11.00 6.35", "Ti 2.82 3.10 6.35", "Ti 8.05 9.40 6.34", "Si 2.70 10.41 6.31", "Ti 6.18 0.03 6.31", "Si 10.78 8.83 6.31", "Ti 3.59 7.82 6.30", "Si 0.95 1.19 6.30", "Si 5.30 9.93 6.29", "Ti 10.80 1.58 6.28", "Si 9.73 11.45 6.28", "Si 8.93 6.80 6.27", "Si 3.35 0.46 6.27", "Si 6.33 7.28 6.26", "Si 5.56 2.63 6.26", "Si 4.53 5.22 6.26", "Si 1.83 5.69 6.26", "Si 10.01 4.15 6.24", "Ti 11.65 6.26 6.24", "Si 0.84 8.36 6.23", "Si 8.08 1.96 6.21", "Si 7.19 12.00 6.15"]}, "run_times": ["r²SCAN+rVV10 relaxation of the starting surface in our DFT code, with other functionals' single points, 2 runs (96 atoms): 1,681 to 2,673 s each on 16 vCPUs (AMD EPYC, Intel Xeon).", "r²SCAN+rVV10 relaxations of a gas in our DFT code, with other functionals' single points, 4 runs (1 to 5 atoms): 29 to 350 s each on 8 vCPUs (AMD EPYC).", "r²SCAN+rVV10 relaxations with the treatment undone, in our DFT code (96 atoms): 451 s on 32 vCPUs (AMD EPYC).", "r²SCAN+rVV10 relaxations of the surfaces that products leave behind, in our DFT code, with other functionals' single points, 2 runs (95 to 97 atoms): 3,614 to 4,772 s each on 32 vCPUs (Intel Xeon).", "basin hopping on the learned potentials PET-MAD-XS and PET-MAD-S (1.6), 3 runs (102 atoms): 1,100 to 1,242 s each on 16 vCPUs (AMD EPYC, Intel Xeon).", "r²SCAN+rVV10 relaxations of a coverage's candidates in our DFT code, with other functionals' single points (102 atoms): 6,257 s on 32 vCPUs (AMD EPYC 9755).", "relaxations with a learned potential, and not DFT (102 atoms): 2 s on one shared H100."]}